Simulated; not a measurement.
{"formula": "Sr3Mn4Ge4", "space_group": "I-43m", "property": "altermagnetism and spin splitting", "method": {"name": "r²SCAN", "program": "dft", "known_error": "Its classing of a given order agreed with a second analysis for all 137 antiferromagnets in our tests, so it is as sure as the calculated order and structure."}, "notes": ["These values belong to the calculated collinear order, which may well not be the real one, and another order would have others.", "The remaining notes are on the crystal's structure and ground state.", "r²SCAN can give a metal moments that are too large, or that the real one lacks, and can choose the wrong order.", "r²SCAN's large moments on Mn made several metals' volumes over 5% too large in our tests."], "caution": "The crystal's structure or ground state is in some doubt; see the notes after the results.", "values": {"is_altermagnet": false, "largest_spin_moment_within_a_sphere_μB": 3.71, "best_other_order_less_best_altermagnet_meV_per_magnetic_atom": -58}, "structure": {"cell": {"a": 7.926}, "sites": [["Sr", "6b", 0, 0.5, 0.5], ["Mn", "8c", 0.1282, 0.1282, 0.1282], ["Ge", "8c", 0.3119, 0.3119, 0.3119]], "relaxed_in": "r²SCAN", "starting_structure": "a calculated one from the Alexandria database"}, "ground_state": {"method": "r²SCAN", "program": "dft", "energy_above_hull_meV_per_atom": 80, "magnetic_order": "antiferromagnetic"}, "notes_on_the_results": {"notes": ["In the calculated order, spins are opposed in 2/3 of the Mn–Mn pairs at 2.87 Å. The real crystal's pattern can be another.", "It isn't an altermagnet, since a translation takes one spin's atoms to the other's, which makes the two spins' bands the same at every k-point. Of the orders that were searched, the best altermagnet lies 58 meV per Mn higher. That compares the best order of each sort on the structure and k-points of the search's rougher runs, and so leaves out what each gains by relaxing.", "The remaining notes are on the crystal's structure and ground state.", "In its magnetic order, a distortion strains the crystal by up to 0.8%, which is averaged out in the structure that is given."]}}